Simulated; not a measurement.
{"formula": "Rh5InGa4", "space_group": "P4/mmm", "property": "relaxed structure and formation energy", "method": {"name": "r²SCAN", "program": "dft", "known_error": "On alloys and other crystals with few anions or none in our tests, it missed measured formation enthalpies by 0.05 eV per atom and volumes by 1.5% on average. Its competing phases and elements may have used any of our builds. Put on one zero, their energies agreed within 0.13 meV per atom in nine of ten, but about one magnetic run in fifty ended in another state."}, "notes": ["A learned potential took the relaxation's first steps, and DFT finished it. No distortion of lower symmetry was looked for, except any that an order of spins or orbitals brings, so the crystal may be unstable against one.", "The hull is built from a list of measured and predicted phases of these elements, in the same method. Most of those were relaxed by a learned potential and then loosely by DFT, which in a few left the potential's cell as it was.", "In our tests the cohesive energies of 22 transition metals missed by 0.4 eV per atom on average, and a compound carries its elements' errors in proportion.", "The states at the Fermi level are averaged over about 0.1 eV.", "A label such as Rh1 counts that element's sites, in the structure's order.", "The formation energy is relative to fcc Rh, tetragonal In and α-Ga.", "Our list of phases has no other structure of this formula, so none was compared."], "values": {"formation_energy_eV_per_atom": -0.693, "energy_above_hull_meV_per_atom": 0, "cohesive_energy_eV_per_atom": 4.79, "band_gap_eV": 0.0, "states_at_fermi_level_per_eV_per_atom": 0.26, "unenhanced_sommerfeld_coefficient_mJ_per_K2_per_mol_of_atoms": 0.62, "density_g_per_cm3": 10.67, "volume_Å3_per_atom": 14.13, "magnetic_order": "none", "dimensions_of_bonding": 3, "is_polar": false, "nearest_neighbours_Å": {"Rh–Ga": 2.55, "Rh–In": 2.84}, "neighbours": {"Rh1": "8 Ga at 2.60 Å and 6 Rh (4 at 2.99 and 2 at 3.00 Å)", "Rh2": "8 Ga (4 at 2.58 and 4 at 2.64 Å) and 6 Rh (4 at 2.99, 1 at 3.00 and 1 at 3.02 Å)", "Rh3": "4 Ga at 2.55 Å, 4 In at 2.84 Å and 5 Rh (4 at 2.99 and 1 at 3.02 Å)", "In": "8 Rh at 2.84 Å and 4 In at 2.99 Å", "Ga1": "8 Rh (4 at 2.58 and 4 at 2.60 Å) and 6 Ga (4 at 2.99, 1 at 3.05 and 1 at 3.06 Å)", "Ga2": "8 Rh (4 at 2.55 and 4 at 2.64 Å) and 5 Ga (4 at 2.99 and 1 at 3.06 Å)"}, "shortest_distances_of_other_pairs_Å": {"In–Ga": 3.34}, "lowest_mixture_of_other_formulas": [{"formula": "Rh3InGa2", "space_group": "P4/mmm", "share_of_atoms": 0.6, "formation_energy_eV_per_atom": -0.662, "structure_is_from": "Alexandria"}, {"formula": "RhGa", "space_group": "Pm-3m", "share_of_atoms": 0.4, "formation_energy_eV_per_atom": -0.727, "structure_is_from": "the Materials Project"}], "energy_above_that_mixture_meV_per_atom": -5}, "structure": {"cell": {"a": 2.986, "c": 15.848}, "sites": [["Rh", "1a", 0, 0, 0], ["Rh", "2g", 0, 0, 0.1893], ["Rh", "2g", 0, 0, 0.3797], ["In", "1d", 0.5, 0.5, 0.5], ["Ga", "2h", 0.5, 0.5, 0.0961], ["Ga", "2h", 0.5, 0.5, 0.2894]], "relaxed_in": "r²SCAN", "before_relaxation": {"source": "a calculated one from the Open Quantum Materials Database", "space_group": "P4/mmm", "cell": {"a": 3.018, "c": 16.013}, "sites": [["Rh", "1a", 0, 0, 0], ["Rh", "2g", 0, 0, 0.1897], ["Rh", "2g", 0, 0, 0.3804], ["In", "1d", 0.5, 0.5, 0.5], ["Ga", "2h", 0.5, 0.5, 0.0962], ["Ga", "2h", 0.5, 0.5, 0.2896]]}}, "notes_on_the_results": {"notes": ["The relaxed crystal is itself among the listed phases, one from OQMD.", "No lower state came from starting with parallel spins.", "Its electrons could fill whole bands, but these overlap the next by at least 1.85 eV."]}, "run_times": {"relaxation_and_ground_state": ["The learned potential PET-MAD, first guess at the structure, which DFT may not use (10 atoms): 12 s on 4 vCPUs (AMD EPYC).", "r²SCAN single point, 5 runs (10 atoms): from 10 s (288 k-points, light settings) to 19 s (288 k-points, spin-polarised, light settings) on 4 vCPUs (AMD EPYC), summing to 75 s.", "r²SCAN relaxation, 2 runs (10 atoms): 8 s (324 k-points, 5 steps) and 11 s (676 k-points, 4 steps) on 16 vCPUs (AMD EPYC).", "r²SCAN single point with band energies (10 atoms, 324 k-points, bands at 169 k-points): 9 s on 16 vCPUs (AMD EPYC).", "Together these used 13 vCPU-minutes."]}}